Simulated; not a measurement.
{"formula": "Ga2Te5", "space_group": "I4/m", "property": "spin–orbit splittings at the band edges", "method": {"name": "r²SCAN with spin–orbit coupling", "program": "dft", "known_error": "In our tests on 11 semiconductors with no atom heavier than tellurium, r²SCAN's split-off energies were typically 5% under the measured ones (in Carrier and Wei, arXiv:cond-mat/0403409), while its gaps are usually too narrow, and its spin splittings have had only one test against measurement (Sakano et al., arXiv:1205.3005)."}, "notes": ["The bands, and so the gap, were made self-consistent with spin–orbit coupling, with no atom moved.", "The crystal has an inversion, which with time reversal keeps every level twofold, so no band's spins are split.", "Coordinates of k are in the reciprocal axes of the conventional cell.", "The remaining notes are on the crystal's structure and ground state.", "Without spin–orbit coupling, a narrow gap in r²SCAN+rVV10 of a compound of Sb, Te, Hg or Tl can be too wide as well as too narrow."], "caution": "The crystal's structure or ground state is in some doubt; see the notes after the results.", "structure": {"cell": {"a": 8.011, "c": 6.86}, "sites": [["Ga", "4d", 0, 0.5, 0.25], ["Te", "2a", 0, 0, 0], ["Te", "8h", 0.1851, 0.33, 0]], "relaxed_in": "r²SCAN+rVV10", "starting_structure": "a calculated one from the Materials Project"}, "values": {"r²SCAN_gap_without_the_coupling_eV": 1.2, "r²SCAN_gap_with_the_coupling_eV": 1.14, "valence_top_at": "near k = (0.33, 0.2, 0.13)", "conduction_bottom_at": "near k = (0.5, 0.5, 0.24)", "valence_spin_splitting_meV": 0, "valence_spin_splitting_coefficient_α_eV_Å": 0, "conduction_spin_splitting_meV": 0, "conduction_spin_splitting_coefficient_α_eV_Å": 0}, "measured": ["Measured on Ga2Te5 (I4/m): smallest direct gap 1.36 eV (film, optical absorption corrected for scattering)."], "ground_state": {"method": "r²SCAN+rVV10", "program": "dft", "energy_above_hull_meV_per_atom": 0, "magnetic_order": "none"}, "notes_on_the_results": {"notes": ["Without the coupling, neither edge is a threefold level that lies clear of the other bands, so no split-off energy is given.", "The remaining notes are on the crystal's structure and ground state.", "Only estimates put some other structures of this formula higher, so one may still be lower. They rest on stored DFT results in the DFT code's r²SCAN, shifted by a fit to the scale of the DFT code's r²SCAN+rVV10. Only the shift depends on structures that a learned potential relaxed."]}, "run_times": {"this_property": ["r²SCAN single point, 2 runs (7 atoms): 5 s (45 k-points) and 14 s (192 k-points) on 4 vCPUs.", "r²SCAN single point with band energies, 2 runs (7 atoms, 45 k-points): 9 s (bands at 30 k-points) and 15 s (bands at 43 k-points) on 4 vCPUs (Intel Xeon).", "r²SCAN+SOC single point with band energies (7 atoms, 45 k-points, with a search for the band edges): 4.6 min on 16 vCPUs (AMD EPYC).", "Together these used 76 vCPU-minutes."]}}